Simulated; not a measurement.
{"formula": "BaSr2CaS4", "space_group": "P2/m", "property": "infrared spectrum", "method": {"name": "r²SCAN+rVV10, from the harmonic vibrations at Γ and the Born charges, with the response to a field in r²SCAN", "program": "dft", "known_error": "In our tests of r²SCAN on 200 measured infrared and Raman lines of 41 crystals, half of the frequencies were within 1.6% and nine in ten within 7%, soft ones worst, but no intensity was compared with a measurement."}, "notes": ["By symmetry, the optical modes are 4Ag + 2Bg, seen in Raman spectra alone; and 5Au + 10Bu, seen in infrared spectra alone.", "Only a few kinds of bond are examined in naming a mode's motion, so it may also stretch others.", "The lines are at their harmonic, transverse frequencies. Stability away from Γ wasn't calculated. Intensities are areas, averaged over directions and for a mole of the formula as it's written. A relative one has the largest as 100, and is null where symmetry forbids the line. Brackets give the direction of the field that is absorbed. Only the main shares of the kinetic energy are given.", "The remaining notes are on the crystal's structure and ground state.", "The gap in r²SCAN+rVV10 is typically 20 to 30% too narrow, by our tests."], "caution": "Some of these results are doubtful; see the notes after them.", "values": {"infrared_active_lines": 15, "strongest_line_cm-1": 159, "its_intensity_km_per_mol": 657, "total_intensity_km_per_mol": 3056, "highest_polar_longitudinal_frequency_cm-1": 303, "lines": [{"frequency_cm-1": 81, "symmetry": "Bu (⊥ b)", "relative_intensity": 0, "raman_active": false, "kinetic_energy": "Sr 43%, Ba 34%, S 17%"}, {"frequency_cm-1": 82, "symmetry": "Au (∥ b)", "relative_intensity": 0, "raman_active": false, "kinetic_energy": "Sr 47%, Ba 35%, S 17%"}, {"frequency_cm-1": 106, "symmetry": "Au (∥ b)", "relative_intensity": 1, "raman_active": false, "kinetic_energy": "Sr 61%, Ba 31%"}, {"frequency_cm-1": 106, "symmetry": "Bu (⊥ b)", "relative_intensity": 2, "raman_active": false, "kinetic_energy": "Ba 46%, Sr 31%, Ca 16%"}, {"frequency_cm-1": 107, "symmetry": "Bu (⊥ b)", "relative_intensity": 0, "raman_active": false, "kinetic_energy": "Sr 75%"}, {"frequency_cm-1": 116, "symmetry": "Au (∥ b)", "relative_intensity": 0, "raman_active": false, "kinetic_energy": "Ca 58%, Sr 31%"}, {"frequency_cm-1": 142, "symmetry": "Bu (⊥ b)", "relative_intensity": 0, "raman_active": false, "kinetic_energy": "Sr 56%, Ca 27%"}, {"frequency_cm-1": 145, "symmetry": "Ag", "relative_intensity": null, "raman_active": true, "kinetic_energy": "S 100%", "motion": "stretches Sr–S and Ca–S"}, {"frequency_cm-1": 152, "symmetry": "Bg", "relative_intensity": null, "raman_active": true, "kinetic_energy": "S 100%", "motion": "stretches Sr–S and Ca–S"}, {"frequency_cm-1": 154, "symmetry": "Bu (⊥ b)", "relative_intensity": 90, "raman_active": false, "kinetic_energy": "S 69%, Sr 24%", "motion": "stretches Sr–S"}, {"frequency_cm-1": 159, "symmetry": "Bu (⊥ b)", "relative_intensity": 100, "raman_active": false, "kinetic_energy": "S 69%, Sr 18%", "motion": "stretches Sr–S and Ca–S"}, {"frequency_cm-1": 160, "symmetry": "Au (∥ b)", "relative_intensity": 93, "raman_active": false, "kinetic_energy": "S 61%, Ca 27%", "motion": "stretches Ca–S and Sr–S"}, {"frequency_cm-1": 189, "symmetry": "Bu (⊥ b)", "relative_intensity": 1, "raman_active": false, "kinetic_energy": "Ca 44%, Sr 34%, Ba 18%"}, {"frequency_cm-1": 203, "symmetry": "Bu (⊥ b)", "relative_intensity": 4, "raman_active": false, "kinetic_energy": "Ca 60%, Sr 23%", "motion": "stretches Ca–S"}, {"frequency_cm-1": 216, "symmetry": "Bg", "relative_intensity": null, "raman_active": true, "kinetic_energy": "S 100%", "motion": "stretches Sr–S"}, {"frequency_cm-1": 217, "symmetry": "Au (∥ b)", "relative_intensity": 60, "raman_active": false, "kinetic_energy": "S 81%", "motion": "stretches Sr–S"}, {"frequency_cm-1": 217, "symmetry": "Bu (⊥ b)", "relative_intensity": 68, "raman_active": false, "kinetic_energy": "S 75%, Sr 16%", "motion": "stretches Sr–S"}, {"frequency_cm-1": 221, "symmetry": "Ag", "relative_intensity": null, "raman_active": true, "kinetic_energy": "S 100%", "motion": "stretches Sr–S"}, {"frequency_cm-1": 228, "symmetry": "Ag", "relative_intensity": null, "raman_active": true, "kinetic_energy": "S 100%", "motion": "stretches Sr–S and Ca–S"}, {"frequency_cm-1": 240, "symmetry": "Bu (⊥ b)", "relative_intensity": 44, "raman_active": false, "kinetic_energy": "S 89%", "motion": "stretches Sr–S"}, {"frequency_cm-1": 270, "symmetry": "Ag", "relative_intensity": null, "raman_active": true, "kinetic_energy": "S 100%", "motion": "stretches Sr–S"}]}, "structure": {"cell": {"a": 7.394, "b": 4.269, "c": 7.409, "beta": 109.41}, "sites": [["Ba", "1a", 0, 0, 0], ["Sr", "1e", 0.5, 0.5, 0], ["Sr", "1g", 0.5, 0, 0.5], ["Ca", "1f", 0, 0.5, 0.5], ["S", "2m", 0.2464, 0, 0.737], ["S", "2n", 0.2554, 0.5, 0.2647]], "relaxed_in": "r²SCAN+rVV10", "starting_structure": "a calculated one from the Alexandria database"}, "ground_state": {"method": "r²SCAN+rVV10", "program": "dft", "energy_above_hull_meV_per_atom": 47, "magnetic_order": "none"}, "notes_on_the_results": {"notes": ["The second strongest line, at 160 cm⁻¹, is 93% as strong as the strongest, so a small error could make them change places.", "The Born charges, as means over directions and each element's atoms, are 2.56 for Ba, 2.37 for Sr, 2.36 for Ca and −2.42 for S."]}, "run_times": {"this_property": ["r²SCAN+rVV10 finite-difference Γ-point phonons with their ground state (8 atoms, 80 k-points): 58 s on 16 vCPUs (Intel Xeon).", "r²SCAN DFPT permittivity and Born charges with their ground state (8 atoms, 80 k-points, further k-points of its own for the field's response): 33 s on 16 vCPUs (Intel Xeon).", "Together these used 24 vCPU-minutes."]}}